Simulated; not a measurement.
{"property": "capture of carriers at a defect's level", "host": "α-quartz SiO₂", "formula": "SiO2", "space_group": "P3_221", "defect": "Hf on a site of Si next to N on a site of O", "symbol": "Hf_Si–N_O", "level": "(+2/+1)", "method": "Every value is calculated by DFT, and not measured, in our plane-wave PAW DFT code. Each is under its method's name: the screened hybrid HSE06; DD-r²SCAN, which is r²SCAN with a share of 1/ε∞ = 0.417 of unscreened exact exchange; the middle-range hybrid HISS; or plain r²SCAN, whose gap is too narrow. The cell has 144 sites, on r²SCAN's lattice, with one mean-value k-point and smooth cutoffs centred on 510 eV (HSE06 and HISS) and 540 eV (DD-r²SCAN and r²SCAN). Each charge's start came from a search of many sites, shapes and spins in r²SCAN and HSE06, on an earlier build. HSE06 relaxed those starts. To find two states that a downhill path joins, one charge's structure is then given the other charge and relaxed. Each method relaxed both states at those spins, and followed each along the line through the minima, with closed shells kept unpolarised. Lower electronic states were searched for at both minima's structures, and not at the other points. The points take a looser SCF tolerance than the default, which moved a test's energy by under 0.2 meV. Where the carrier leaves its orbital on the defect, the difference of the two curves is extended as a straight line. Levels have Kumagai and Oba's correction (Phys. Rev. B 89, 195205), and count from that method's own band edges. The ions beyond the cell are added, as a second vibration that a point charge displaces, to the relaxation energies, Huang–Rhys factors, light, barriers and cross-sections. Cross-sections follow Alkauskas, Yan and Van de Walle (Phys. Rev. B 90, 075202), on each method's anharmonic curves. All take HSE06's electron–phonon coupling with the bands within 26 meV of the edge, uncorrected for the cell's charge, and a point charge's Sommerfeld factor at HSE06's harmonic mean mass. That analysis is by our own code. There is no spin–orbit coupling, dispersion term, vibrational entropy or narrowing of the gap by vibrations.", "lab_check": {"result": "This kind missed most of the marks that were set before it was compared with measurements. Only its levels passed. The figures are HSE06's, mostly for Si, Ge and GaN, and no gate oxide or silicon nitride was checked.", "levels": "Passed in HSE06 and DD-r²SCAN, and missed in the other two. 55 of 57 were found, and missed by 0.13 eV on average (10% of the gap), and by up to 0.67. DD-r²SCAN's missed by 0.13, HISS's by 0.18 and r²SCAN's by 0.28. Differences within a host missed by 0.14 eV, which is 90% of their mean size, though those over 0.2 eV had the right sign in 93% of pairs. The only three in oxides (Ga₂O₃ and ZnO) were all about 0.4 eV too shallow (34 to 71% of their depth). HSE06's gaps of GaN and AlN are 8% too narrow, and the other hybrids' 5 to 16% too wide. Oxides' gaps may be further off.", "relaxation_energies": "Missed. 20 were too large by 0.17 eV on average (53% of the measured mean), as an offset and not a factor, and the other hybrids' were larger still. In GaN about 0.07 eV of that comes from how the measured ones are defined. Changes within a host were good to 28%, and those over 0.1 eV had the right sign in 96% of pairs. Ten phonon energies were 37% too low, largely as they leave out the ions beyond the cell.", "light": "Missed. All 16 energies were too low, by 0.45 eV on average (17%; DD-r²SCAN's missed by 12% and HISS's by 11%) and by up to 1.3 in ZnO, though changes over 0.2 eV within a host all had the right sign. Ten widths in GaN were within 11% on average, but their order was unreliable.", "cross_sections": "Missed badly. 30 of 44 got a value. The 16 that release under three times their relaxation energy were off by a median factor of 10, and by up to 10⁵. The other 14 were off by a median factor of about 6,000, and by up to 10¹⁰ or more, nearly all too low, as were all 7 at attractive centres.", "barriers": "Missed. The cross-sections' own had a value for only 11, which missed by 0.02 eV on average, or as much as their size. Of the 16 classical barriers on the curves, 8 were under 0.1 eV, and the rest were 0.12 to 2.3 eV. So a high barrier or a small cross-section here doesn't show that the real capture is slow."}, "known_error": "A random sample, of 69 levels of 25 defects, was repeated in HSE06 in a cell about twice as large, at one k-point. In gaps over 2 eV the levels moved by 0.3% of the gap on average, the relaxation energies by 1.5% of their mean and the barriers by 5% of theirs. In narrower gaps those were 1.3%, 7% and 27%, the last mostly in a few cases. Cross-sections typically moved under twofold, but at worst by over 10⁵ (in Ge). By the later, fuller set of those repeats, about one in nine distances between the minima, and one in seven Huang–Rhys factors, moved by 10% or more. Searching 26 crossings in all coordinates changed their barriers by about 20% of their mean, and lowered 5 by over 0.1 eV. In a small cell, VASP's HSE06 repeated 172 sums of the two relaxation energies to 0.3% of their mean in the wider gaps, and to 0.5% in the narrower. In one more it ended in another electronic state, and was 55% higher. A barrier that rests on an extended curve is rough. Searching 61 defects again, with three times the random moves, found a lower state at 7 of their 183 stable charges (4%).", "definitions": "Q is the mass-weighted distance along the straight line from the higher charge's minimum (x = 0) to the lower's (x = 1). A charge's relaxation energy is its energy at the other's structure above its own minimum. Its phonon energy is from the cell's curvature along Q about that minimum, and its Huang–Rhys factor counts the phonons in its relaxation. A barrier on the curves is the least classical energy at which the two states meet, with the carrier at its band's edge. Tunnelling or a crossing off the line can make a real activation energy far lower, and a repulsive centre's field adds to it. Marcus's is (released − λ)²/4λ, for the mean relaxation energy λ, where the two are within twofold. A capture is inverted if it releases more than the final charge's relaxation energy. Light's energies are vertical ones, between the level and that band's edge. They're given where they lie in the gap and both charges keep the carrier on the defect, and don't show that it glows. A width is at half height, for a Gaussian. It takes one vibration along the line for all those in the cell, and so is narrower than they would give wherever soft and stiff ones both take part. A cross-section is for direct capture by many phonons alone, into one final structure, and is the coefficient over √(3kT/m), with the density-of-states mass. It leaves out capture through excited or hydrogen-like states, other vibrations, Auger capture and light, so a real one can be far larger. The carrier is taken to be in its band, though many oxides trap holes by themselves. A host's atom between the sites, with an empty site beside it, has sometimes just swung aside by about 1 Å, with its bonds whole. A small v is a vacancy.", "notes_with_values_in_HSE06_unless_they_name_another_method": ["Some of these results are doubtful; see the notes after them."], "band_gap_eV": {"HSE06": 7.82, "DD-r²SCAN": 10.58, "HISS": 8.97, "r²SCAN": 6.61}, "level_above_valence_band_eV": {"HSE06": 1.76, "DD-r²SCAN": 3.01, "HISS": 2.33, "r²SCAN": 0.7}, "distance_between_the_minima_u½Å": {"HSE06": 24.92, "DD-r²SCAN": 25.34, "HISS": 25.3, "r²SCAN": 24.62}, "longest_move_of_an_atom_Å": {"HSE06": 1.55, "DD-r²SCAN": 1.56, "HISS": 1.56, "r²SCAN": 1.54}, "part_of_each_relaxation_energy_from_ions_beyond_the_cell_eV": 0.33, "states": [{"charge": 2, "net_spin_μB": 1, "structure_in_HSE06": "One Hf lies between the sites, with 5 O at 1.87 to 2.48 Å and 1 N at 2.16 Å. One N lies 0.68 Å from a 2-fold site of O, with 1 O at 1.31 Å, 1 Si at 1.80 Å and 1 Hf at 2.16 Å. A 4-fold site of Si is empty, 1.68 Å from the Hf and 1.48 Å from the N. Those two atoms are 2.16 Å apart.", "relaxation_is_a_rough_one_from_an_extended_curve_in": "HSE06, DD-r²SCAN and HISS", "relaxation_energy_eV": {"HSE06": 4.2, "DD-r²SCAN": 3.78, "HISS": 4.2, "r²SCAN": 2.4}, "phonon_energy_meV": {"HSE06": 45, "DD-r²SCAN": 45, "HISS": 46, "r²SCAN": 44}, "Huang_Rhys_factor": {"HSE06": 88.0, "DD-r²SCAN": 79.0, "HISS": 87.0, "r²SCAN": 50.0}}, {"charge": 1, "net_spin_μB": 2, "structure_in_HSE06": "One Hf lies on a 4-fold site of Si, with 3 O at 1.89 to 1.90 Å and 1 N at 2.13 Å. One N lies 0.43 Å from a 2-fold site of O, with 1 Si at 1.77 Å and 1 Hf at 2.13 Å. Those two atoms are 2.13 Å apart.", "relaxation_energy_eV": {"HSE06": 4.55, "DD-r²SCAN": 5.02, "HISS": 4.78, "r²SCAN": 4.63}, "phonon_energy_meV": {"HSE06": 24, "DD-r²SCAN": 24, "HISS": 24, "r²SCAN": 24}, "Huang_Rhys_factor": {"HSE06": 180.0, "DD-r²SCAN": 190.0, "HISS": 190.0, "r²SCAN": 180.0}}], "electron_capture": {"reaction": "Hf_Si–N_O(+2) + e⁻ → Hf_Si–N_O(+1)", "centre": "attractive", "energy_released_eV": {"HSE06": 6.06, "DD-r²SCAN": 7.57, "HISS": 6.64, "r²SCAN": 5.91}, "barrier_rests_on_an_extended_curve_in": "HSE06, DD-r²SCAN, HISS and r²SCAN", "barrier_on_the_curves_eV": {"HSE06": "0.1 to 0.2, by where the extension begins", "DD-r²SCAN": "0.3 to 0.6, by where the extension begins", "r²SCAN": "0.1 to 0.3, by where the extension begins"}, "Marcus's_barrier_eV": {"HSE06": 0.16, "DD-r²SCAN": 0.57, "HISS": 0.26, "r²SCAN": 0.41}, "emitted_light_eV": {"HSE06": 1.51, "DD-r²SCAN": 2.55, "HISS": 1.86, "r²SCAN": 1.28}, "no_cross_section": "No usable electron–phonon coupling was obtained."}, "hole_capture": {"reaction": "Hf_Si–N_O(+1) + h⁺ → Hf_Si–N_O(+2)", "centre": "repulsive", "energy_released_eV": {"HSE06": 1.76, "DD-r²SCAN": 3.01, "HISS": 2.33, "r²SCAN": 0.7}, "barrier_rests_on_an_extended_curve_in": "HISS", "barrier_on_the_curves_eV": {"HSE06": "not found, as too few points count", "DD-r²SCAN": "not found, as the level stops moving", "HISS": "2.2 to over 2.5, by where the extension begins"}, "Marcus's_barrier_eV": {"HSE06": 0.39, "DD-r²SCAN": 0.11, "HISS": 0.26, "r²SCAN": 0.56}, "absorbed_light_that_frees_the_carrier_eV": {"HSE06": 6.32, "DD-r²SCAN": 8.03, "HISS": 7.12, "r²SCAN": 5.33}, "no_cross_section": "No usable electron–phonon coupling was obtained."}, "agreement_between_methods": {"the_level_lies": {"in the gap's lower half": "HSE06, DD-r²SCAN, HISS and r²SCAN"}, "the_electron's_capture_is": {"inverted": "HSE06, DD-r²SCAN, HISS and r²SCAN"}, "the_hole's_capture_is": {"not inverted": "HSE06, DD-r²SCAN, HISS and r²SCAN"}, "range_of_λ_among_the_hybrids_as_percent_of_its_mean": 3}, "atoms_in_HSE06": {"orbital_that_takes_the_carrier": "By Löwdin's projections at x = 0.5 and one k-point, which can make like atoms differ, it has 83% on O1 (mostly p) and 5% on N1 (mostly p), and 1% on the half of the atoms that is furthest from the defect.", "bonds_and_near_distances_that_change_most_Å_from_+2_to_+1": ["O6–Hf1 2.485 → 4.411", "O1–N1 1.311 → 3.230", "O5–Hf1 2.336 → 4.044", "O4–Hf1 2.214 → 3.558", "O1–Hf1 2.893 → 1.891", "Si2–O1 1.739 → 1.610"], "columns": "atom | place at x = 0, in Å from the defect's middle | move to x = 1, in Å | moments at x = 0 and 1, in μB | Bader charges likewise", "nearest_atoms": ["Hf1 | 1.03 0.26 -0.53 | -0.84 -0.85 0.99 | 0.03 0.08 | 2.71 2.69", "N1 | -1.01 0.40 0.14 | 0.33 0.68 -0.67 | 0.53 1.58 | -0.73 -0.82", "O1 | -1.26 -0.51 1.05 | 0.23 -0.63 0.74 | 0.29 0.01 | -0.82 -1.47", "Si1 | -1.82 1.29 -1.20 | 0.03 0.39 -0.58 | 0.04 0.08 | 3.29 3.32", "O2 | 0.51 -1.45 -1.21 | -0.35 -0.38 0.22 | 0.02 0.02 | -1.45 -1.46", "O3 | 1.73 -0.32 1.10 | 0.20 0.10 0.00 | 0.00 0.02 | -1.44 -1.46", "O4 | 2.66 0.08 -2.02 | -0.06 0.07 -0.04 | 0.00 0.00 | -1.64 -1.68", "O5 | 2.47 2.10 -0.66 | 0.09 0.34 -0.15 | 0.00 0.00 | -1.65 -1.68", "O6 | -0.36 1.78 -1.92 | -0.38 0.38 -0.94 | 0.01 0.04 | -1.65 -1.65", "Si2 | -2.69 -0.65 2.04 | 0.14 -0.24 0.23 | 0.02 0.00 | 3.33 3.34", "O7 | -3.73 -0.08 0.99 | 0.34 -0.30 -0.01 | 0.00 0.00 | -1.67 -1.68", "O8 | -2.38 0.24 3.31 | -0.13 0.03 0.09 | 0.01 0.00 | -1.66 -1.67"]}, "curves_in_HSE06": {"columns": "x | Q in u½Å | the cell's energy in eV above its own minimum, of Hf_Si–N_O(+2) | of Hf_Si–N_O(+1). Brackets mark a point that the curve leaves out, as one charge's electrons are changing their state there or before it, and a dash one that wasn't obtained.", "points": ["-0.12 | -3.01 | 2.649 | (7.123)", "-0.09 | -2.33 | 1.437 | (5.883)", "-0.06 | -1.62 | 0.622 | (5.017)", "-0.04 | -1.05 | 0.243 | (4.593)", "0.00 | 0.00 | 0.000 | (4.221)", "0.10 | 2.49 | 0.904 | 3.870", "0.20 | 4.98 | 2.825 | 3.613", "0.30 | 7.48 | 4.953 | 4.094", "0.40 | 9.97 | 6.415 | 4.712", "0.50 | 12.46 | 6.995 | 4.840", "0.60 | 14.95 | (6.691) | 4.268", "0.70 | 17.44 | (5.605) | 3.076", "0.80 | 19.93 | (4.235) | 1.632", "0.90 | 22.43 | (3.127) | 0.449", "1.00 | 24.92 | (2.691) | 0.000", "1.06 | 26.33 | (2.836) | 0.151", "1.11 | 27.73 | (3.274) | 0.601", "1.17 | 29.20 | (4.044) | 1.399", "1.23 | 30.76 | – | 2.602"]}, "host_crystal": {"primitive_cell_Å": ["4.9192 0.0000 0.0000", "-2.4596 4.2602 0.0000", "0.0000 0.0000 5.4160"], "supercell_matrix": [[-2, 1, 0], [-2, -3, 0], [2, 1, 2]], "nearest_image_Å": 13, "means_over_directions_in_r²SCAN": {"optical_permittivity": 2.4, "static_permittivity": 4.5, "mean_longitudinal_optical_phonon_meV": 124}, "masses_of_one_band_and_valley_in_HSE06": {"electron": {"density_of_states": 0.49, "harmonic_mean": 0.49}, "hole": {"density_of_states": 4.2, "harmonic_mean": 3.0}}}, "notes_on_the_results": {"notes_with_values_in_HSE06_unless_they_name_another_method": ["In Hf_Si–N_O(+2), Hf has left its site.", "At the other charge's structure Hf_Si–N_O(+2) has a lower electronic state than the one whose values are given: by 0.36 eV in r²SCAN (net spin 3 μB).", "This Hf_Si–N_O(+1) lies 0.34 eV above the lowest that was found at that charge, and so is metastable. The level between the two charges' lowest states is at 1.42 eV from the valence band's edge.", "At the other charge's structure Hf_Si–N_O(+1) has a lower electronic state than the one whose values are given: by 3.18 eV in HSE06 (net spin 0 μB), 3.25 eV in HISS (net spin 0 μB) and 3.09 eV in r²SCAN (net spin 0 μB).", "In HSE06, DD-r²SCAN, HISS and r²SCAN the carrier changes its orbital on the defect between the minima. The curves keep to one orbital, so barriers beyond that change are less sure.", "In HSE06, DD-r²SCAN, HISS and r²SCAN a curve has a hump between the minima, so the straight line is a poor path, and its barriers, phonon energies and cross-sections may be far off.", "In DD-r²SCAN the level stops moving along the line before it reaches the valence band. An excited state, which an extended curve may follow, or other motions could still take it there, so this doesn't show that holes are captured slowly.", "In r²SCAN the carrier moves to other atoms on the way to the valence band, and the curves follow it. Its first orbital might give a lower barrier.", "A level that involves a strongly relaxed state can depend on the cell. "]}, "run_times": ["HSE06 relaxation and search for lower electronic states in our DFT code, 4 runs (144 atoms): 23 to 57 s each on one H100.", "HSE06 in our DFT code: both charges' relaxations, the points of both curves, and the searches for lower electronic states (144 atoms): 275 s on one H100.", "HSE06 relaxation of the perfect supercell, and band edges in the primitive cell, in our DFT code (144 atoms): 15 s on one H200.", "HSE06 electron–phonon couplings with the band edges in our DFT code (144 atoms): 76 s on one H100.", "DD-r²SCAN in our DFT code: both charges' relaxations, the points of both curves, and the searches for lower electronic states (144 atoms): 495 s on one H100.", "DD-r²SCAN relaxation of the perfect supercell, and band edges in the primitive cell, in our DFT code (144 atoms): 14 s on one H200.", "HISS in our DFT code: both charges' relaxations, the points of both curves, and the searches for lower electronic states (144 atoms): 363 s on one H100.", "HISS relaxation of the perfect supercell, and band edges in the primitive cell, in our DFT code (144 atoms): 24 s on one H200.", "r²SCAN in our DFT code: both charges' relaxations, the points of both curves, and the searches for lower electronic states (144 atoms): 1,463 s on 32 vCPUs (AMD EPYC 9755).", "r²SCAN relaxation of the perfect supercell, and band edges in the primitive cell, in our DFT code (144 atoms): 10 s on 32 vCPUs (AMD EPYC)."]}